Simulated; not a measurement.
{"property": "hyperfine couplings of a paramagnetic defect, as ESR and ENDOR would see them", "host": "diamond", "formula": "C", "defect": "Sn on a site of C next to a vacancy of C", "symbol": "Sn_C–v_C", "charge": 1, "spin_S": "1/2", "method": "Every coupling is calculated by DFT, and not measured, in the plane-wave PAW program VASP 6.6.1 (a patched build), with the tensors as in Szász, Hornos, Marsman and Gali (Phys. Rev. B 88, 075202). Each is under its method's name: the screened hybrid HSE06; DD-PBE0, an unscreened hybrid with a share of 1/ε∞ = 0.173 of exact exchange (with ε∞ from r²SCAN in our DFT code); the meta-GGA r²SCAN; or the GGA PBEsol. With less exact exchange a trapped carrier tends to spread further. The cell has 216 sites, on r²SCAN's lattice from our DFT code, with the Γ point alone, a cutoff of 400 eV and the PAW files C and Sn_d_GW. The starting structure and the spin came from an earlier search over sites, shapes and spins, in r²SCAN and HSE06 in our DFT code. HSE06 relaxed it at that spin, aiming at forces under 0.05 eV/Å. Each method was then made self-consistent at that one structure and spin, from HSE06's orbitals. The contact term includes VASP's perturbative term for the core's polarisation at C, which VASP finds with a GGA's potential in every method. It leaves out the frozen core's polarisation at Sn. The calculation is scalar-relativistic, with no spin–orbit coupling, and so has no g shift and no orbital term. It has no vibrations either. Nuclear spins, moments and abundances are from EasySpin's table, after Stone (IAEA INDC(NDS)-0658 and 0650).", "lab_check": "For nuclei other than transition-metal guests' own, the method passed its check against 73 measured couplings of 45 centres: HSE06's median error in a coupling's size was 7%, with 65 within 30%. DD-PBE0's was 7%, r²SCAN's 10% and PBEsol's 19%. HSE06's median error in 16 measured quadrupole couplings' sizes was 8%, and 58 of 71 centres had the point group of their source's model. Signs weren't checked, and many of the measured values were read from abstracts or from others' tables. Another 8 measured centres have no finished calculation.", "known_error": "In tests in HSE06 on a few centres, the largest coupling of the atom with the most spin changed by up to 7% in a cell twice as large (5 centres, in SiC, AlN, Si₃N₄ and HfO₂), by up to 3% with a higher cutoff and finer grids (9 centres), and by under 1% when relaxed further (10). In the first two of those tests, weaker couplings changed by up to 11% and 6%. All of those were at the Γ point. For five more centres in smaller cells of InGaZnO₄, In₂O₃ and ZnO, three of them at a mean-value point, the higher cutoff and finer grids changed none by over 4%. In narrower gaps the spin reaches further, and the errors are larger: for Se⁺ in Si, in PBEsol, 512 sites on a mesh changed the nearest Si's coupling by about 20%, and a weaker one by over a factor of two. Each PAW file was tested on a few small radicals or free ions, against all-electron X2C in PySCF in the same functional, with the coupling's operator by our own code. Each isotope below has VASP's error in a for the worst test with s-like spin, and for the worst with pure p or d spin, whose a comes from polarisation alone, where there was such a test. Those errors are percentages of the all-electron HSE06 value, and a positive one lies on the side away from zero. With p or d spin, much of r²SCAN's and PBEsol's difference from HSE06 in a is this error in the core's treatment, so b and the atoms' spins compare the functionals more fairly. The field gradients weren't tested in that way. Quadrupole couplings of B, Zn, Ga, Ge and In may be somewhat off. Searching 61 defects again, with three times the random moves, found a lower state at 7 of their 183 stable charges (4%).", "definitions": "Couplings are for H = S·A·I, with the state's whole spin S, and include the sign of the isotope's magnetic moment. The isotropic part a is the contact term. The axial part b is half of the dipolar principal value of largest size, so an axial tensor has a + 2b along its axis and a − b across it. At g = 2, 28.0 MHz splits a line by 1 mT. Vzz is the electric field gradient's principal value of largest size, and η is |Vxx − Vyy|/|Vzz|. In the methods other than HSE06, b and Vzz are from the principal values whose axes lie nearest to HSE06's. An atom's spin is the net spin, in electrons, of all the space that is nearer to it than to any other atom, so a vacancy's is shared among its neighbours. The parts by angular momentum are those within its PAW sphere, which misses much of a diffuse orbital and can take in some of a neighbour's. Places are in Å from the defect's middle. They and the axes are in the Cartesian frame of the primitive cell below. A small v is a vacancy.", "notes": ["In PBEsol a level is partly filled, or a filled one lies above an empty one, so there the state isn't a gapped ground state at this spin.", "A list of an atom's neighbours stops at twelve, so more can lie within its range of lengths.", "In like centres the energy changes little in HSE06 as the spin is shared otherwise among their atoms, so this one may share it otherwise, or show an average."], "structure_in_HSE06": {"in_words": "One Sn lies about midway between a 4-fold site of C and a 4-fold site of C, both empty, with 12 C at 2.09 to 2.69 Å.", "atoms_as_element_x_y_z_spin": ["Sn 0.00 0.00 0.00 0.00", "C 1.42 -1.42 -0.59 0.24", "C -1.42 1.42 0.59 0.24", "C 1.42 0.59 1.43 0.07", "C -1.42 -0.59 -1.43 0.07", "C -0.59 -1.42 1.43 0.07", "C 0.59 1.42 -1.43 0.07"]}, "spin_on_all_atoms_by_element": {"HSE06": {"C": 1.0, "Sn": 0.0}, "DD-PBE0": {"C": 1.0, "Sn": 0.0}, "r²SCAN": {"C": 1.0, "Sn": 0.0}, "PBEsol": {"C": 0.98, "Sn": 0.02}}, "isotopes": {"¹¹⁹Sn": {"I": "1/2", "γ/2π_MHz/T": -15.966, "natural_abundance_percent": 8.59, "tests_on_radicals": {"with s-like spin": {"all_electron_a_in_HSE06_MHz": -4108, "VASP's_error_percent": {"HSE06": -2, "r²SCAN": -3, "PBEsol": 4}}, "with pure p spin": {"all_electron_a_in_HSE06_MHz": -1134, "VASP's_error_percent": {"HSE06": -9, "r²SCAN": -22, "PBEsol": 8}}, "VASP's_error_in_b_in_HSE06_percent": 0}}, "¹³C": {"I": "1/2", "γ/2π_MHz/T": 10.708, "natural_abundance_percent": 1.07, "tests_on_radicals": {"with s-like spin": {"all_electron_a_in_HSE06_MHz": 288, "VASP's_error_percent": {"HSE06": 1, "r²SCAN": 9, "PBEsol": 5}}, "with pure p spin": {"all_electron_a_in_HSE06_MHz": 83.2, "VASP's_error_percent": {"HSE06": 5, "r²SCAN": 40, "PBEsol": 19}}, "VASP's_error_in_b_in_HSE06_percent": 3}}}, "about_the_shells": "No symmetry was imposed on the runs. The approximate point group has those of the crystal's operations that keep the nearby atoms within 0.07 Å (0.2 Å in a flexible network, if its bonds match), and the main spins and their couplings within 15%, in HSE06 or on a mesh if one was run. Spins and tensors are averaged over it, since the supercell and its k-point often have less symmetry than the defect. Where they split like nuclei by more than that, the group found is too low. A shell is the nuclei of one element that lie about as far from the defect's middle and whose principal values match within about 5% of the largest, by symmetry or by chance. Its values are their mean, and its place, neighbours and axis are those of one of them. Only the defect's own atoms, those with the most spin and the most strongly coupled are given, and none that lies nearly as close to the defect's image in the next cell. The values are for one frozen structure, whose spin can be gathered on fewer atoms than ESR finds. A real centre that hops or tunnels between like distortions shows their average, and one on another of the host's sites may differ.", "approximate_point_group": "C2h", "shells": [{"nucleus": "¹¹⁹Sn", "count": 1, "role": "the defect's own", "place_Å": "0.00 0.00 0.00", "from_the_nearest_atom_with_the_most_spin_Å": 2.09, "neighbours": "6 C at 2.09 to 2.10 Å", "spin_on_each_atom": {"HSE06": -0.003, "DD-PBE0": 0.003, "r²SCAN": 0.0, "PBEsol": 0.018}, "spin_in_its_sphere_in_HSE06": {"s": -0.022, "p": -0.049, "d": 0.121, "f": 0.005}, "isotropic_a_MHz": {"HSE06": 1141, "DD-PBE0": 976, "r²SCAN": 1168, "PBEsol": 537}, "axial_b_MHz": {"HSE06": -18.8, "DD-PBE0": -17.4, "r²SCAN": -14.1, "PBEsol": -16.0}, "principal_values_in_HSE06_MHz": [1164, 1156, 1104], "axis_of_b_in_HSE06": "-0.58 0.58 -0.57"}, {"nucleus": "¹³C", "count": 2, "role": "the one with the most spin in HSE06", "place_Å": "-1.42 1.42 0.59", "neighbours": "3 C at 1.51 Å and 1 Sn at 2.09 Å", "spin_on_each_atom": {"HSE06": 0.24, "DD-PBE0": 0.232, "r²SCAN": 0.225, "PBEsol": 0.171}, "spin_in_its_sphere_in_HSE06": {"s": 0.015, "p": 0.155}, "isotropic_a_MHz": {"HSE06": 75.5, "DD-PBE0": 69.1, "r²SCAN": 79.2, "PBEsol": 45.5}, "core's_part_of_a_in_HSE06_MHz": -33.2, "axial_b_MHz": {"HSE06": 28.6, "DD-PBE0": 27.6, "r²SCAN": 27.6, "PBEsol": 20.2}, "principal_values_in_HSE06_MHz": [133, 47.1, 46.6], "axis_of_b_in_HSE06": "-0.57 0.57 0.59"}, {"nucleus": "¹³C", "count": 4, "place_Å": "-1.42 -0.59 -1.43", "from_the_nearest_atom_with_the_most_spin_Å": 2.85, "neighbours": "3 C at 1.51 to 1.52 Å and 1 Sn at 2.10 Å", "spin_on_each_atom": {"HSE06": 0.069, "DD-PBE0": 0.067, "r²SCAN": 0.068, "PBEsol": 0.075}, "spin_in_its_sphere_in_HSE06": {"s": 0.004, "p": 0.045}, "isotropic_a_MHz": {"HSE06": 21.2, "DD-PBE0": 19.5, "r²SCAN": 24.0, "PBEsol": 18.8}, "core's_part_of_a_in_HSE06_MHz": -9.77, "axial_b_MHz": {"HSE06": 8.63, "DD-PBE0": 8.35, "r²SCAN": 8.69, "PBEsol": 8.98}, "principal_values_in_HSE06_MHz": [38.5, 12.7, 12.4], "axis_of_b_in_HSE06": "0.47 0.57 0.68"}, {"nucleus": "¹³C", "count": 2, "place_Å": "3.12 -3.12 -0.46", "from_the_nearest_atom_with_the_most_spin_Å": 2.41, "neighbours": "4 C at 1.54 to 1.55 Å", "spin_on_each_atom": {"HSE06": 0.018, "DD-PBE0": 0.018, "r²SCAN": 0.019, "PBEsol": 0.014}, "spin_in_its_sphere_in_HSE06": {"s": 0.002, "p": 0.012}, "isotropic_a_MHz": {"HSE06": 12.3, "DD-PBE0": 11.8, "r²SCAN": 13.8, "PBEsol": 8.76}, "core's_part_of_a_in_HSE06_MHz": -2.5, "axial_b_MHz": {"HSE06": 2.55, "DD-PBE0": 2.52, "r²SCAN": 2.67, "PBEsol": 2.0}, "principal_values_in_HSE06_MHz": [17.4, 9.8, 9.63], "axis_of_b_in_HSE06": "0.62 -0.62 -0.49"}, {"nucleus": "¹³C", "count": 4, "place_Å": "-3.15 1.34 2.26", "from_the_nearest_atom_with_the_most_spin_Å": 2.41, "neighbours": "4 C at 1.52 to 1.55 Å", "spin_on_each_atom": {"HSE06": 0.016, "DD-PBE0": 0.016, "r²SCAN": 0.017, "PBEsol": 0.013}, "spin_in_its_sphere_in_HSE06": {"s": 0.002, "p": 0.011}, "isotropic_a_MHz": {"HSE06": 9.17, "DD-PBE0": 8.76, "r²SCAN": 10.2, "PBEsol": 6.31}, "core's_part_of_a_in_HSE06_MHz": -2.37, "axial_b_MHz": {"HSE06": 2.46, "DD-PBE0": 2.45, "r²SCAN": 2.6, "PBEsol": 1.95}, "principal_values_in_HSE06_MHz": [14.1, 6.74, 6.68], "axis_of_b_in_HSE06": "0.63 -0.47 -0.62"}, {"nucleus": "¹³C", "count": 4, "place_Å": "-2.27 0.46 1.39", "from_the_nearest_atom_with_the_most_spin_Å": 1.51, "neighbours": "4 C at 1.51 to 1.56 Å", "spin_on_each_atom": {"HSE06": 0.003, "DD-PBE0": 0.004, "r²SCAN": 0.003, "PBEsol": 0.006}, "spin_in_its_sphere_in_HSE06": {"s": -0.001}, "isotropic_a_MHz": {"HSE06": -9.05, "DD-PBE0": -8.12, "r²SCAN": -8.34, "PBEsol": -4.75}, "core's_part_of_a_in_HSE06_MHz": -0.35, "axial_b_MHz": {"HSE06": 1.51, "DD-PBE0": 1.52, "r²SCAN": 1.62, "PBEsol": 1.25}, "principal_values_in_HSE06_MHz": [-10.8, -10.3, -6.03], "axis_of_b_in_HSE06": "-0.54 -0.04 0.84"}, {"nucleus": "¹³C", "count": 2, "place_Å": "2.22 -2.22 0.42", "from_the_nearest_atom_with_the_most_spin_Å": 1.51, "neighbours": "4 C at 1.51 to 1.55 Å", "spin_on_each_atom": {"HSE06": -0.001, "DD-PBE0": 0.0, "r²SCAN": -0.001, "PBEsol": 0.003}, "spin_in_its_sphere_in_HSE06": {"s": -0.001, "p": -0.004}, "isotropic_a_MHz": {"HSE06": -8.93, "DD-PBE0": -8.13, "r²SCAN": -8.81, "PBEsol": -5.22}, "core's_part_of_a_in_HSE06_MHz": 0.56, "axial_b_MHz": {"HSE06": 0.76, "DD-PBE0": 0.78, "r²SCAN": 0.8, "PBEsol": 0.72}, "principal_values_in_HSE06_MHz": [-10.1, -9.28, -7.42], "axis_of_b_in_HSE06": "0.67 -0.67 -0.32"}, {"nucleus": "¹³C", "count": 4, "place_Å": "-3.12 -0.46 -3.12", "from_the_nearest_atom_with_the_most_spin_Å": 4.49, "neighbours": "4 C at 1.54 to 1.56 Å", "spin_on_each_atom": {"HSE06": 0.004, "DD-PBE0": 0.004, "r²SCAN": 0.005, "PBEsol": 0.006}, "spin_in_its_sphere_in_HSE06": {"s": 0.001, "p": 0.003}, "isotropic_a_MHz": {"HSE06": 3.6, "DD-PBE0": 3.45, "r²SCAN": 4.13, "PBEsol": 3.84}, "core's_part_of_a_in_HSE06_MHz": -0.57, "axial_b_MHz": {"HSE06": 0.69, "DD-PBE0": 0.69, "r²SCAN": 0.76, "PBEsol": 0.88}, "principal_values_in_HSE06_MHz": [4.98, 2.95, 2.88], "axis_of_b_in_HSE06": "0.54 0.41 0.73"}], "agreement_between_methods": {"about": "Each is against HSE06. The overlap is 1 − Σ|s − s′|/Σ(|s| + |s′|) over all atoms, and is 1 where their spins are the same. The counts and the mean are over the shells above that have a principal value of 5 MHz or more in HSE06, and the mean is of the changes' sizes, in the principal value whose axis lies nearest to that of HSE06's largest.", "DD-PBE0": {"overlap_of_the_atoms'_spins": 0.97, "shells_with_the_same_sign_of_a": "7 of 7", "same_strongest_shell": true, "mean_change_in_the_largest_principal_value_percent": 7}, "r²SCAN": {"overlap_of_the_atoms'_spins": 0.96, "shells_with_the_same_sign_of_a": "7 of 7", "same_strongest_shell": true, "mean_change_in_the_largest_principal_value_percent": 5}, "PBEsol": {"overlap_of_the_atoms'_spins": 0.84, "shells_with_the_same_sign_of_a": "7 of 7", "same_strongest_shell": true, "mean_change_in_the_largest_principal_value_percent": 32}}, "host_crystal": {"space_group": "Fd-3m", "primitive_cell_Å": ["0.0000 1.7799 -1.7799", "-1.7799 -1.7799 0.0000", "0.0000 1.7799 1.7799"], "supercell_matrix": [[-3, 0, 3], [-3, 0, -3], [-3, -6, -3]], "nearest_image_Å": 10.7}, "run_times": ["a rough start in PBEsol or PBEsol+U, an HSE06 relaxation, and the couplings in HSE06 and then in the three other methods, in VASP (215 atoms): 3,327 s on 16 vCPUs (AMD EPYC)."]}